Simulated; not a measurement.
{"formula": "MgZnSe2", "space_group": "R3m", "property": "point defect", "of": {"defect": "F on Se's site", "site": ["Se", "3a", 0, 0, 0.6216]}, "method": {"name": "r²SCAN+rVV10 supercell at one k-point, searched from several starting structures in PBEsol, corrected for its size, and set against HSE06's band edges", "program": "VASP 6.6.1, with our DFT code for the band edges and the permittivity, and pydefect 0.10.1 for the correction"}, "notes": ["Charges from +1 to −1 were calculated, in a supercell of 48 atoms whose images lie 10.8 Å apart. There, at one mean-value k-point, away from Γ, VASP relaxed 13 defect structures with PBEsol, and then, with r²SCAN+rVV10, the best at each charge that the defect held. A relaxation stops, often at its first step in the second functional, once it is predicted to gain under 4 meV more in the first or 8 meV in the second, and that gain is counted. One that runs out of steps may have up to 50 meV left. The size correction (after Kumagai and Oba) uses a static permittivity of 7.7 to 8.2 by axis. Of two sites it is on the one that is lowest at a charge of +1, by 1.08 eV in PBEsol. Its other charges were started only there, and on another site its levels may differ.", "The remaining notes are on the crystal's structure and ground state.", "The gap in r²SCAN+rVV10 is typically 20 to 30% too narrow, by our tests."], "caution": "Some of these results are doubtful; see the notes after them.", "values": {"host_band_gap_eV": 2.77, "stable_charges": [1, -1], "further_charges_may_be_stable": true, "transition_levels": [{"charges": "+1/-1", "above_valence_band_eV": 2.45, "below_conduction_band_eV": 0.32}], "formation_energy_with_fermi_level_at_valence_band_top_eV": {"+1": -0.41, "0": 2.12, "-1": 4.48}, "formation_energy_with_fermi_level_in_mid_gap_eV": 0.97, "growth_for_these_energies": {"favours_the_defect": "most", "chemical_potentials_from_elements_at_0_K_eV": {"F": -5.16, "Se": -1.66}, "in_equilibrium_with": ["the phases into which the crystal would decompose, in its place", "elemental Zn", "solid MgSe from the Materials Project", "solid ZnSe from the Materials Project", "solid MgF₂ from the Materials Project"]}, "capture_of_a_carrier": {"charge_before": -1, "captures": "hole", "zero_phonon_line_eV": 2.37, "relaxation_energy_eV": 0.99, "mean_phonon_energy_meV": 24, "huang_rhys_factor": 40.9, "classical_barrier_to_nonradiative_capture_eV": 0.48, "emission_peak_if_radiative_eV": 1.38, "emission_width_at_300_K_eV": 0.55}}, "structure": {"cell": {"a": 4.084, "c": 20.106}, "sites": [["Mg", "3a", 0, 0, 0], ["Zn", "3a", 0, 0, 0.5001], ["Se", "3a", 0, 0, 0.1279], ["Se", "3a", 0, 0, 0.6216]], "relaxed_in": "r²SCAN+rVV10", "starting_structure": "a calculated one from the Alexandria database"}, "ground_state": {"method": "r²SCAN+rVV10", "program": "our DFT code", "energy_above_hull_meV_per_atom": 32, "magnetic_order": "none"}, "notes_on_the_results": {"notes": ["Aligned by the mean electrostatic potential, HSE06's valence-band top lies 0.33 eV below r²SCAN+rVV10's, and its conduction-band bottom 0.21 eV above r²SCAN+rVV10's, whose gap is 2.23 eV with the supercell's settings. Unless it is said below, a deep level stays put while those edges move, so its depth changes by that edge's shift.", "The level (+1/−1) takes more than one electron at once, but there the charge 0 lies 0.08 eV higher, so near that a negative U isn't shown.", "At a charge of +1, it has 3 Mg at 2.09 Å, where Se had 1 Zn at 2.44 Å and 3 Mg at 2.53 Å (of which 1 Zn is now 3.84 Å away), and lies 0.7 Å off the site. At a charge of −1, it has 3 Mg at 1.99 to 2.10 Å, where Se had 1 Zn at 2.44 Å and 3 Mg at 2.53 Å (of which 1 Zn is now 3.09 Å away), and lies 1.3 Å off the site.", "These energies put the crystal 32 meV per atom above its competing phases of other formulas, so it is taken as level with them, which narrows the chemical potentials' range or fixes them.", "At a charge of −1 the defect can capture a hole from the valence-band top, which frees 2.37 eV. The atoms then move, by 6.1 amu^½ Å in mass-weighted distance, and give 0.99 eV to phonons, so the emission peaks at 1.38 eV. Of that relaxation, 0.12 eV is the correction for the cell's size, mostly for the ions' polarisation beyond it. The motion and its forces are only those within the cell. By the forces that set off that motion, the phonons' mean energy is 24 meV, and so the Huang–Rhys factor is 41. That makes the band 0.36 eV wide at half its height in the cold, and 0.55 eV at 300 K. The two states' parabolas cross 0.48 eV up, which is the classical barrier to capture without light. Any error in HSE06's gap passes into these energies. This capture is at the level (0/−1), 2.37 eV above the valence-band top and 0.40 eV below the conduction-band bottom. That isn't among the levels above, since the state at a charge of 0 misses being stable by 0.08 eV where it comes nearest. In that state, with one unpaired electron and 44% of the atoms' spin on one Zn, it has 3 Mg at 2.05 Å, where Se had 1 Zn at 2.44 Å and 3 Mg at 2.53 Å (of which 1 Zn is now 3.25 Å away), and lies 0.9 Å off the site. Stiff modes rule the phonons' mean energy, so the Huang–Rhys factor is a lower bound. In our tests in GaN, this method's emission peaks were 0.15 to 0.9 eV too low.", "F₂ is taken as no richer than at 1000 K and 1 bar, and all else is at 0 K. With the Fermi level less than 0.41 eV above the valence-band top its energy is below zero, so it would form until it had pushed the Fermi level back.", "Only the nearest neighbours are listed, so longer bonds may be left out. HSE06 often makes so wide a gap too narrow, by a few tenths of an eV or, in the widest, by over 2 eV, so levels may lie further from one edge or both than is given, and one just inside the true gap may be missed. The edges' error also passes into the formation energies of charged states, and of those with a shallow or localised carrier.", "The remaining notes are on the crystal's structure and ground state.", "Another structure of this formula, one from Alexandria in space group Pna2_1, lies 8 meV per atom below the crystal."], "on_the_method": {"known_error": "Twenty donors' levels were 0.15 eV from measured ones on average, but the seven deeper than 0.1 eV were 0.4 off and the worst 1.4; formation energies were 0.5 eV off for Schottky and Frenkel pairs, nearly all in halides, and a like calculation of neutral oxygen vacancies was 0.8 eV off."}}, "run_times": {"this_property": ["Our DFT code, r²SCAN single point, 2 runs (4 atoms): 5 s (108 k-points) and 8 s (500 k-points) on 4 vCPUs (AMD EPYC).", "Our DFT code, r²SCAN single point with band energies, 2 runs (4 atoms, 108 k-points): 4 s (bands at 3 k-points) and 6 s (bands at 68 k-points) on 4 vCPUs (AMD EPYC).", "Our DFT code, HSE06 single point (4 atoms, 108 k-points): 12 s on 16 vCPUs (AMD EPYC).", "Our DFT code, r²SCAN single point with band energies (4 atoms, 196 k-points, bands at 4 k-points): 4 s on 4 vCPUs (AMD EPYC).", "Our DFT code, r²SCAN DFPT Γ-point phonons, permittivity and Born charges with their ground state (4 atoms, 196 k-points, further k-points of its own for the field's response): 30 s on 4 vCPUs (AMD EPYC).", "pydefect, finite-size charge corrections, 16 runs: 2 to 3 s each on 4 vCPUs (AMD EPYC), summing to 34 s.", "Its runs, timed or not, include those on the perfect crystal, and any on an element, but not those behind its hull of competing phases."]}}